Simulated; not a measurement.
{"formula": "Pu2I3F", "space_group": "C2/m", "property": "electric field gradients and quadrupole couplings", "method": {"name": "r²SCAN+rVV10", "program": "dft", "known_error": "In our tests on 74 crystals, none a known magnet or with a U, 83 quadrupole couplings lay typically 10% from the measured ones, but small ones can be far off, and in four salts with nearly degenerate d orbitals Fe's Mössbauer splittings were mostly 1.6 to 3 times too large."}, "notes": ["The gradients are for atoms at rest. Vzz is the tensor's principal value of largest size. A coupling is the size of eQVzz/h, for the isotope's tabulated quadrupole moment Q (Stone, IAEA, INDC(NDS)-0833, 2021). A site's number counts its element's sites in the structure's order.", "Spin–orbit coupling is left out, which can move the gradients at and beside Pu and I. In our tests it moved some heavy elements' by next to nothing, and Bi's in Bi₂Se₃ by over half.", "The gradients are those of the magnetic state, whose order, uneven filling of the orbitals or slight distortion can give a site a gradient or an asymmetry that the structure's symmetry forbids. Where it makes a site's atoms differ, the largest is given. An NQR line leaves out the hyperfine field of that order, which would split it.", "The remaining notes are on the crystal's structure and ground state.", "A partly filled 5f shell has several states in r²SCAN, and a calculation can end in one that is up to 0.1 eV per atom above the lowest, with another gap and another ranking of the magnetic orders. In our tests, r²SCAN's volumes for metals with moments on plutonium ran from 6% too small to 10% too large.", "The ground state's moments on plutonium are the spins alone, without the orbital moments that spin–orbit coupling brings. The real moments on plutonium, and their order, may be quite different, and in many such metals they vanish.", "r²SCAN puts the filled 5f levels of plutonium too high and the empty ones too low, so the real gap may be much wider than r²SCAN's, as it was by 1.5 to 2 eV in our tests of three dioxides.", "r²SCAN+rVV10 can choose the wrong magnetic order, or give one to a crystal that really has none."], "caution": "Some of these results are doubtful; see the notes after them.", "values": {"sites": {"Pu1": {"Vzz_1e21_V_per_m2": null}, "Pu2": {"Vzz_1e21_V_per_m2": null}, "I1": {"Vzz_1e21_V_per_m2": 7.31, "asymmetry": 0.01, "Vzz_axis": "at 45° to its shortest bond (to Pu)", "isotope": "127I", "quadrupole_coupling_size_MHz": 122, "highest_NQR_line_MHz": 36.5}, "I2": {"Vzz_1e21_V_per_m2": 4.61, "asymmetry": 0.76, "Vzz_axis": "at 56° to its shortest bond (to Pu)", "isotope": "127I", "quadrupole_coupling_size_MHz": 76.7, "highest_NQR_line_MHz": 21.1}, "I3": {"Vzz_1e21_V_per_m2": 11.7, "asymmetry": 0.0, "Vzz_axis": "at 44° to its shortest bond (to Pu)", "isotope": "127I", "quadrupole_coupling_size_MHz": 195, "highest_NQR_line_MHz": 58.4}, "F": {"Vzz_1e21_V_per_m2": -2.94, "asymmetry": 0.34}}}, "structure": {"cell": {"a": 19.188, "b": 4.214, "c": 13.024, "beta": 126.9}, "sites": [["Pu", "4i", 0.2021, 0, 0.3613], ["Pu", "4i", 0.3336, 0, 0.9355], ["I", "4i", 0.1384, 0, 0.8511], ["I", "4i", 0.145, 0, 0.5464], ["I", "4i", 0.4496, 0, 0.8208], ["F", "4i", 0.2004, 0, 0.1714]], "relaxed_in": "r²SCAN+rVV10", "starting_structure": "a calculated one from the Alexandria database"}, "ground_state": {"method": "r²SCAN+rVV10", "program": "dft", "energy_above_hull_meV_per_atom": 68, "magnetic_order": "ferromagnetic", "kind_of_order_is_decided_in_this_method": false}, "notes_on_the_results": {"notes": ["In 10²¹ V/m², Vzz comes out as −15.6 (asymmetry 0.97) at Pu1 and −26.1 (asymmetry 0.05) at Pu2. That isn't given as a value, since the f shell may be partly filled, and this calculation can't be relied on for which of its orbitals are filled.", "By Löwdin's projections, I1's p orbital along the axis of Vzz holds 1.70 electrons, and the two across it 1.76 each on average; I2's p orbital along the axis of Vzz holds 1.70 electrons, and the two across it 1.71 each on average; I3's p orbital along the axis of Vzz holds 1.66 electrons, and the two across it 1.74 each on average. These counts move charge from anions to cations, so they compare only between sites with like neighbours, and to about 0.03 electron. In our tests an imbalance of under 0.2 electron followed the gradient poorly.", "Where the asymmetry is near 1, Vzz's sign and axis say little.", "The remaining notes are on the crystal's structure and ground state.", "The crystal's relaxation moved far from the starting structure.", "The crystal's strongest bonds, judged by their lengths, formed layers before its relaxation, and now form a three-dimensional network.", "The magnetic order is undecided, since the lowest states are too close to rank with confidence."]}, "run_times": {"this_property": ["r²SCAN+rVV10 single point with electric field gradients, 2 runs (12 atoms, spin-polarised): 6.4 min (240 k-points) and 9.4 min (480 k-points) on 16 vCPUs (Intel Xeon).", "r²SCAN+rVV10 single point (12 atoms, 288 k-points, spin-polarised): 8.5 min on 16 vCPUs (Intel Xeon).", "Together these used 6.5 vCPU-hours."]}}